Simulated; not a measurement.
{"material": "amorphous Al₀.₉Hf₀.₁O₁.₅₅ on monolayer WS₂", "family": "amorphous insulators on monolayer channels", "design": {"channel": "WS2", "host": "Al", "guest": "Hf", "share": 0.1, "nitrogen": 0}, "what": "one periodic stack of amorphous Al₀.₉Hf₀.₁O₁.₅₅ and monolayer WS₂, with two interfaces", "formula": "Al46Hf5W12H8O83S24", "method": "A stack is periodic, with one perfect trigonal prismatic sheet of 12 formula units between the two faces of a film of the insulator. The film was melted and quenched alone by the learned potential PET-MAD, with every mass set to 25 u, and four hydrogens on each face, which extra anions balance (two H₂O in an oxide). Restraints kept it within 21 Å, the anions apart, and each hydrogen on an anion near its face. That potential, with D3's dispersion, laid the sheet on the film and set the stack's height. Then r²SCAN+rVV10 relaxed its atoms for up to about eight steps at Γ, and r²SCAN at one other k-point lined up the sheet and the film's middle by the potentials at their atoms. The insulator's edges are medians over 6 cells of the glass alone, which PET-MAD quenched and r²SCAN relaxed. They are from PBE0 with 1/ε∞ of exact exchange, in one snapshot of PET-MAD's zero-point and 300 K vibrations. The sheet is cut from the 2H crystal, as r²SCAN+rVV10 relaxes that. Its edges are the free sheet's in HSE06, each moved as spin–orbit coupling moves r²SCAN's. The code is our DFT code, but for the crystal, the spin–orbit shifts and the glass's ε∞, which are VASP's.", "check_against_measurements": {"summary": "This method failed its check, against 20 barriers for holes by photoemission on MoS₂ and WS₂ of one or more layers. A change of insulator was 1.31 eV off (root mean square), where 0.5 was allowed and predicting no change gives 1.28. The values were 1.0 eV off, and the worst, one each of TiO₂ and ZnO, 2.5 eV. Three changes of channel on silica were 0.95 eV off, against 0.57. Six conduction edges by internal photoemission were from 0.4 eV too low to 1.4 eV too high. These figures are from before hydrogen was tethered to the anions in the melt. The channel's gap, which the barrier for electrons subtracts, is unchecked, as are the density, the permittivity and the bonds.", "properties": {}}, "caveats": ["The barriers rest on the dipoles of the film's faces, which the potential and the assumed amount of hydrogen set, and the standard errors leave that out. The potential feels no long-range field, and nothing keeps a film unpolarised. So a stack's barriers are for the film's middle, between faces whose own can differ by 2 eV. An insulator that is grown on a sheet may meet it quite differently, and its screening of the sheet's gap isn't included.", "A stack has a gap if r²SCAN gives it over 0.3 eV at its one k-point. The others are averaged in, and the mean is unsound if they are the majority.", "By our own rule, a cell is partly crystallised if its cations' strongest Bragg peak is over half a perfect crystal's. Glassy ones have 0.15 to 0.4 of it, and some lie between.", "The hybrid's gaps of these glasses can miss those of real films by about 2 eV either way. Silica's is 9.9 eV against a measured 8.9 (Afanas'ev and Stesmans, 2000).", "The quick quench leaves defects in some films, such as molecules of water, or silicon with under four anions."], "against_photoemission": "This very pair wasn't compared. In the check's Al₂O₃ on monolayer WS₂, the barrier for holes is 0.32 eV above one group's measured value. This design may miss by another amount.", "this_stack": {"electron_barrier_ev": 1.737, "hole_barrier_ev": 3.279, "r2scan_gap_at_one_k_point_ev": 2.465}, "mean_of_all_stacks": {"electron_barrier_ev": 1.813, "hole_barrier_ev": 3.204, "percent_with_a_gap": 100.0}, "partly_crystallised": false, "strongest_bragg_peak_of_the_cations": 0.208, "closest_pair_across_without_hydrogen": {"atoms": "S–O", "angstrom": 3.1}, "hydrogens_on_no_anion": 0, "oxygens_with_two_or_more_hydrogens": 0, "quench_ps": 13.8, "structure_from_learned_potential": {"lattice_angstrom": [[10.97, 0.0, 0.0], [-5.485, 9.5, 0.0], [0.0, 0.0, 25.479]], "sites_fractional": [["W", 0.1574, 0.6564, 0.0685], ["S", 0.8235, 0.3227, 0.0077], ["S", 0.8252, 0.3235, 0.1303], ["W", 0.3241, 0.9897, 0.0692], ["S", 0.9903, 0.6562, 0.0076], ["S", 0.9912, 0.6566, 0.1303], ["W", 0.1571, 0.1559, 0.0687], ["S", 0.8237, 0.8225, 0.0086], ["S", 0.8245, 0.8239, 0.1289], ["W", 0.3237, 0.4892, 0.0683], ["S", 0.9903, 0.1559, 0.0072], ["S", 0.9909, 0.1573, 0.13], ["W", 0.4912, 0.8235, 0.069], ["S", 0.1574, 0.4898, 0.0069], ["S", 0.1572, 0.4899, 0.1288], ["W", 0.4904, 0.3228, 0.0692], ["S", 0.1576, 0.9893, 0.0076], ["S", 0.1571, 0.9898, 0.1303], ["W", 0.6563, 0.6546, 0.0688], ["S", 0.3243, 0.3226, 0.0074], ["S", 0.3228, 0.3232, 0.1299], ["W", 0.8241, 0.9912, 0.0688], ["S", 0.4912, 0.6568, 0.0075], ["S", 0.4902, 0.6557, 0.1297], ["W", 0.6573, 0.1562, 0.0694], ["S", 0.325, 0.8237, 0.0078], ["S", 0.3242, 0.8223, 0.1304], ["W", 0.8237, 0.4895, 0.0692], ["S", 0.4909, 0.1561, 0.008], ["S", 0.4906, 0.1565, 0.1308], ["W", 0.9921, 0.8229, 0.0689], ["S", 0.6571, 0.4891, 0.0077], ["S", 0.657, 0.4898, 0.1304], ["W", 0.9906, 0.3231, 0.0684], ["S", 0.6575, 0.99, 0.0077], ["S", 0.6576, 0.9896, 0.1304], ["Al", 0.1282, 0.7344, 0.4534], ["O", 0.24, 0.3679, 0.5049], ["Hf", 0.5053, 0.5569, 0.3784], ["Al", 0.7524, 0.1944, 0.3454], ["O", 0.4597, 0.4782, 0.245], ["Al", 0.2377, 0.5219, 0.4794], ["O", 0.2819, 0.4533, 0.4133], ["Al", 0.4473, 0.0711, 0.3111], ["O", 0.2809, 0.4596, 0.6551], ["Al", 0.7577, 0.1708, 0.6726], ["Al", 0.8639, 0.1016, 0.7533], ["O", 0.0995, 0.0276, 0.3476], ["O", 0.4654, 0.3687, 0.4403], ["O", 0.6928, 0.9923, 0.7102], ["O", 0.2119, 0.9439, 0.7154], ["Al", 0.1269, 0.6835, 0.3277], ["O", 0.9346, 0.6162, 0.3211], ["O", 0.0829, 0.435, 0.7521], ["Al", 0.5909, 0.6634, 0.2604], ["Al", 0.3343, 0.18, 0.5761], ["O", 0.6973, 0.4256, 0.508], ["O", 0.355, 0.0973, 0.3649], ["O", 0.4673, 0.3686, 0.5499], ["Al", 0.5085, 0.3561, 0.2718], ["O", 0.506, 0.725, 0.741], ["O", 0.0137, 0.2333, 0.397], ["O", 0.2067, 0.3104, 0.3157], ["O", 0.8542, 0.3751, 0.6776], ["Al", 0.0951, 0.0059, 0.7218], ["Al", 0.502, 0.8788, 0.7202], ["O", 0.7307, 0.6692, 0.4915], ["O", 0.6851, 0.4315, 0.2639], ["O", 0.0841, 0.5179, 0.3591], ["Al", 0.4154, 0.7958, 0.504], ["Hf", 0.6615, 0.5388, 0.5669], ["O", 0.1207, 0.7422, 0.5302], ["Al", 0.7328, 0.8258, 0.4683], ["O", 0.1852, 0.1394, 0.4309], ["O", 0.8004, 0.2278, 0.7736], ["O", 0.3799, 0.1257, 0.5174], ["O", 0.8701, 0.9047, 0.8957], ["O", 0.0507, 0.1264, 0.7613], ["Al", 0.7903, 0.0251, 0.571], ["Al", 0.9041, 0.7129, 0.761], ["O", 0.2734, 0.7361, 0.7406], ["O", 0.9614, 0.1857, 0.5711], ["O", 0.6944, 0.9032, 0.5219], ["O", 0.606, 0.2153, 0.3343], ["Al", 0.3276, 0.8267, 0.806], ["Al", 0.5186, 0.2884, 0.4938], ["O", 0.2542, 0.9196, 0.8354], ["O", 0.4615, 0.9962, 0.2498], ["Al", 0.2271, 0.8093, 0.6866], ["O", 0.6786, 0.0774, 0.6094], ["O", 0.3185, 0.4577, 0.7522], ["Al", 0.7761, 0.5541, 0.4592], ["O", 0.5712, 0.21, 0.4426], ["O", 0.4947, 0.9633, 0.7794], ["O", 0.4125, 0.8856, 0.6624], ["O", 0.53, 0.2163, 0.8114], ["O", 0.1625, 0.0086, 0.5753], ["O", 0.7116, 0.4811, 0.3949], ["O", 0.391, 0.585, 0.3265], ["Al", 0.5501, 0.8888, 0.3926], ["O", 0.8806, 0.9367, 0.4327], ["O", 0.4604, 0.3609, 0.3417], ["O", 0.4883, 0.376, 0.6977], ["O", 0.296, 0.6678, 0.8316], ["O", 0.8415, 0.6562, 0.6137], ["O", 0.7695, 0.7095, 0.2398], ["O", 0.5274, 0.7713, 0.2464], ["O", 0.0135, 0.8554, 0.8062], ["O", 0.9493, 0.6064, 0.4393], ["Al", 0.4179, 0.822, 0.274], ["Al", 0.8393, 0.7949, 0.6489], ["O", 0.5884, 0.754, 0.4144], ["O", 0.1027, 0.679, 0.6436], ["O", 0.879, 0.9453, 0.6096], ["O", 0.1861, 0.9155, 0.4622], ["Al", 0.8652, 0.8667, 0.8314], ["O", 0.9307, 0.4648, 0.5758], ["Al", 0.4854, 0.0046, 0.609], ["Al", 0.2848, 0.3098, 0.4504], ["Al", 0.9919, 0.3543, 0.5468], ["O", 0.2314, 0.256, 0.5913], ["Al", 0.1429, 0.392, 0.3628], ["O", 0.5294, 0.5805, 0.6093], ["O", 0.1698, 0.508, 0.5654], ["Al", 0.8593, 0.4994, 0.6327], ["O", 0.2617, 0.6892, 0.4603], ["Al", 0.5478, 0.2783, 0.6647], ["O", 0.1228, 0.1245, 0.6702], ["O", 0.8383, 0.3305, 0.3927], ["Al", 0.6426, 0.1034, 0.4556], ["O", 0.5047, 0.9268, 0.4557], ["Al", 0.016, 0.0711, 0.4001], ["Hf", 0.1429, 0.304, 0.71], ["O", 0.3722, 0.176, 0.2715], ["Hf", 0.3329, 0.463, 0.5757], ["Al", 0.266, 0.1818, 0.3261], ["Al", 0.9125, 0.4091, 0.7441], ["Al", 0.2557, 0.5743, 0.7735], ["Al", 0.0669, 0.0957, 0.6027], ["O", 0.8552, 0.1918, 0.2961], ["O", 0.1623, 0.8012, 0.3797], ["Al", 0.6077, 0.1493, 0.7715], ["O", 0.6727, 0.4023, 0.62], ["Al", 0.7823, 0.5963, 0.2902], ["O", 0.3907, 0.902, 0.553], ["O", 0.4672, 0.9101, 0.337], ["Al", 0.1027, 0.6245, 0.5792], ["Al", 0.2341, 0.937, 0.5291], ["Al", 0.5517, 0.2984, 0.3867], ["O", 0.7019, 0.0612, 0.3939], ["O", 0.6053, 0.179, 0.7015], ["O", 0.798, 0.1904, 0.4917], ["O", 0.9293, 0.1994, 0.6917], ["O", 0.4396, 0.1406, 0.6198], ["O", 0.2355, 0.7304, 0.2746], ["O", 0.6848, 0.7158, 0.6875], ["O", 0.659, 0.6393, 0.3225], ["Hf", 0.4723, 0.5435, 0.692], ["Al", 0.1979, 0.9776, 0.3979], ["Al", 0.3042, 0.462, 0.2739], ["Al", 0.6906, 0.799, 0.7487], ["O", 0.7911, 0.9474, 0.7923], ["O", 0.9064, 0.5611, 0.7561], ["O", 0.0427, 0.4158, 0.4795], ["O", 0.7545, 0.7088, 0.7913], ["Al", 0.901, 0.5078, 0.3789], ["O", 0.1746, 0.471, 0.2409], ["O", 0.4094, 0.6337, 0.5171], ["O", 0.94, 0.8385, 0.7077], ["Al", 0.9187, 0.2801, 0.4414], ["H", 0.4333, 0.0201, 0.2173], ["H", 0.8058, 0.7315, 0.2044], ["H", 0.8764, 0.2451, 0.2643], ["H", 0.1825, 0.5633, 0.2403], ["H", 0.5486, 0.3109, 0.811], ["H", 0.3167, 0.0204, 0.8321], ["H", 0.9305, 0.8943, 0.9201], ["H", 0.1146, 0.8848, 0.8205]]}, "structure_after_r2scan": {"lattice_angstrom": [[10.97, 0.0, 0.0], [-5.485, 9.5, 0.0], [0.0, 0.0, 25.479]], "sites_fractional": [["W", 0.0508, 0.5955, 0.0658], ["S", 0.7175, 0.2621, 0.0039], ["S", 0.7173, 0.262, 0.1273], ["W", 0.2177, 0.9283, 0.0661], ["S", 0.8841, 0.5957, 0.0041], ["S", 0.8838, 0.5948, 0.1274], ["W", 0.0506, 0.0959, 0.0661], ["S", 0.7159, 0.7612, 0.0043], ["S", 0.7154, 0.762, 0.1267], ["W", 0.217, 0.429, 0.0659], ["S", 0.8846, 0.0958, 0.0041], ["S", 0.8836, 0.0957, 0.1275], ["W", 0.3842, 0.7621, 0.0655], ["S", 0.0508, 0.4291, 0.004], ["S", 0.0501, 0.4287, 0.1273], ["W", 0.3837, 0.2618, 0.066], ["S", 0.0514, 0.929, 0.005], ["S", 0.0505, 0.9285, 0.1276], ["W", 0.5496, 0.5943, 0.0656], ["S", 0.2171, 0.2621, 0.0045], ["S", 0.2174, 0.263, 0.1278], ["W", 0.7173, 0.9293, 0.0655], ["S", 0.3835, 0.5949, 0.0039], ["S", 0.3839, 0.5956, 0.1271], ["W", 0.5508, 0.0955, 0.0655], ["S", 0.2174, 0.7622, 0.0041], ["S", 0.218, 0.7615, 0.1276], ["W", 0.7173, 0.4284, 0.0656], ["S", 0.3834, 0.0951, 0.0043], ["S", 0.3846, 0.0952, 0.1276], ["W", 0.8832, 0.7616, 0.0658], ["S", 0.55, 0.4278, 0.004], ["S", 0.551, 0.4281, 0.1271], ["W", 0.8841, 0.2623, 0.0657], ["S", 0.5507, 0.9289, 0.0037], ["S", 0.5509, 0.9291, 0.127], ["Al", 0.1571, 0.7519, 0.454], ["O", 0.2704, 0.3852, 0.5053], ["Hf", 0.5318, 0.5751, 0.3783], ["Al", 0.7779, 0.2087, 0.3459], ["O", 0.4919, 0.4993, 0.2456], ["Al", 0.2654, 0.5387, 0.4814], ["O", 0.3134, 0.4709, 0.4138], ["Al", 0.4748, 0.0891, 0.3121], ["O", 0.3078, 0.4744, 0.656], ["Al", 0.7854, 0.1847, 0.6744], ["Al", 0.8934, 0.1168, 0.7556], ["O", 0.128, 0.0456, 0.3473], ["O", 0.4942, 0.3844, 0.4409], ["O", 0.7185, 0.9995, 0.713], ["O", 0.2368, 0.9573, 0.7172], ["Al", 0.1572, 0.7018, 0.3284], ["O", 0.9649, 0.6352, 0.3217], ["O", 0.11, 0.4513, 0.7528], ["Al", 0.6252, 0.6846, 0.2596], ["Al", 0.3633, 0.1965, 0.5767], ["O", 0.7256, 0.4439, 0.5085], ["O", 0.3832, 0.1168, 0.3658], ["O", 0.496, 0.384, 0.5507], ["Al", 0.5381, 0.3756, 0.2729], ["O", 0.5311, 0.7395, 0.7421], ["O", 0.0446, 0.2532, 0.3959], ["O", 0.2367, 0.3306, 0.3148], ["O", 0.8816, 0.3876, 0.6779], ["Al", 0.1229, 0.0228, 0.7217], ["Al", 0.5252, 0.892, 0.722], ["O", 0.7602, 0.6879, 0.4924], ["O", 0.7148, 0.4516, 0.265], ["O", 0.1152, 0.5369, 0.3594], ["Al", 0.4423, 0.812, 0.5051], ["Hf", 0.6888, 0.5544, 0.5679], ["O", 0.1489, 0.7576, 0.5306], ["Al", 0.7633, 0.8448, 0.4691], ["O", 0.2124, 0.1566, 0.4307], ["O", 0.8278, 0.2423, 0.7742], ["O", 0.4097, 0.1416, 0.5183], ["O", 0.8702, 0.8885, 0.8995], ["O", 0.081, 0.1424, 0.7623], ["Al", 0.819, 0.0391, 0.5735], ["Al", 0.9253, 0.7252, 0.762], ["O", 0.3009, 0.7522, 0.7419], ["O", 0.9882, 0.2006, 0.5719], ["O", 0.7268, 0.9242, 0.5223], ["O", 0.6334, 0.2326, 0.3353], ["Al", 0.3533, 0.8419, 0.8078], ["Al", 0.5474, 0.3053, 0.4946], ["O", 0.2761, 0.9288, 0.8389], ["O", 0.4862, 0.0131, 0.2508], ["Al", 0.2532, 0.8239, 0.6877], ["O", 0.7058, 0.0908, 0.6114], ["O", 0.3451, 0.4727, 0.7531], ["Al", 0.8049, 0.5724, 0.4598], ["O", 0.6014, 0.2276, 0.4434], ["O", 0.52, 0.9793, 0.781], ["O", 0.4391, 0.9014, 0.6638], ["O", 0.5632, 0.2384, 0.8124], ["O", 0.1911, 0.0245, 0.5759], ["O", 0.7413, 0.499, 0.3953], ["O", 0.4152, 0.6011, 0.327], ["Al", 0.5792, 0.9073, 0.3943], ["O", 0.9096, 0.9551, 0.4324], ["O", 0.4909, 0.3815, 0.3424], ["O", 0.5155, 0.3911, 0.6981], ["O", 0.3229, 0.6828, 0.8329], ["O", 0.8687, 0.6697, 0.6155], ["O", 0.8052, 0.7303, 0.2402], ["O", 0.5582, 0.7903, 0.2469], ["O", 0.028, 0.8554, 0.8117], ["O", 0.9782, 0.6239, 0.4399], ["Al", 0.448, 0.8397, 0.2751], ["Al", 0.8676, 0.8097, 0.65], ["O", 0.6172, 0.7719, 0.4152], ["O", 0.1324, 0.6945, 0.644], ["O", 0.908, 0.96, 0.6107], ["O", 0.2139, 0.933, 0.4631], ["Al", 0.8782, 0.8682, 0.8342], ["O", 0.9566, 0.4795, 0.576], ["Al", 0.5127, 0.0196, 0.6104], ["Al", 0.3138, 0.3265, 0.4509], ["Al", 0.0112, 0.3651, 0.545], ["O", 0.2596, 0.2718, 0.5916], ["Al", 0.1774, 0.4142, 0.3632], ["O", 0.5562, 0.5948, 0.6101], ["O", 0.1948, 0.5216, 0.5647], ["Al", 0.8841, 0.5106, 0.6332], ["O", 0.2908, 0.7063, 0.4608], ["Al", 0.5752, 0.2924, 0.6659], ["O", 0.1509, 0.141, 0.6704], ["O", 0.8684, 0.3489, 0.3911], ["Al", 0.6723, 0.1215, 0.4582], ["O", 0.5342, 0.9445, 0.4575], ["Al", 0.044, 0.0896, 0.3993], ["Hf", 0.1702, 0.3198, 0.7108], ["O", 0.4011, 0.1957, 0.2723], ["Hf", 0.3589, 0.4791, 0.5767], ["Al", 0.2926, 0.1997, 0.326], ["Al", 0.9388, 0.4237, 0.7446], ["Al", 0.2832, 0.5893, 0.7748], ["Al", 0.0957, 0.112, 0.6028], ["O", 0.8694, 0.1901, 0.2962], ["O", 0.1914, 0.8199, 0.3803], ["Al", 0.6348, 0.1652, 0.7729], ["O", 0.6987, 0.4155, 0.6207], ["Al", 0.8125, 0.6158, 0.2916], ["O", 0.4185, 0.9177, 0.5544], ["O", 0.4976, 0.9282, 0.3381], ["Al", 0.1291, 0.6388, 0.5796], ["Al", 0.2622, 0.9526, 0.5299], ["Al", 0.5801, 0.316, 0.3876], ["O", 0.7311, 0.0802, 0.3963], ["O", 0.6327, 0.1921, 0.7027], ["O", 0.8314, 0.2165, 0.4923], ["O", 0.9555, 0.2115, 0.6933], ["O", 0.4673, 0.1556, 0.621], ["O", 0.2657, 0.748, 0.2754], ["O", 0.7111, 0.7334, 0.687], ["O", 0.6875, 0.6595, 0.3226], ["Hf", 0.5006, 0.5595, 0.6932], ["Al", 0.2262, 0.9958, 0.3988], ["Al", 0.3343, 0.4826, 0.2723], ["Al", 0.7184, 0.8223, 0.7475], ["O", 0.821, 0.9641, 0.7952], ["O", 0.9264, 0.5727, 0.7555], ["O", 0.0727, 0.4327, 0.4788], ["O", 0.7732, 0.7216, 0.7896], ["Al", 0.9293, 0.5265, 0.3792], ["O", 0.2129, 0.4943, 0.2348], ["O", 0.4377, 0.6514, 0.5187], ["O", 0.9657, 0.8554, 0.7097], ["Al", 0.9489, 0.2996, 0.4399], ["H", 0.4446, 0.0305, 0.2204], ["H", 0.8391, 0.7384, 0.2049], ["H", 0.8768, 0.2222, 0.2608], ["H", 0.2132, 0.5827, 0.2378], ["H", 0.5793, 0.3325, 0.8113], ["H", 0.3342, 0.0301, 0.8364], ["H", 0.9364, 0.8852, 0.9232], ["H", 0.1286, 0.8877, 0.8254]]}, "definitions": "The barrier for holes is the channel's valence edge less the insulator's, and that for electrons is the insulator's conduction edge less the channel's. By our own rule, the glass's valence edge passes over one filled level for every 20 anions, which in oxides usually puts it 0.2 to 0.7 eV under the highest, and with nitrogen can put it further. Its conduction edge passes over up to as many empty levels that are spread over fewer than ten atoms.", "run_times": ["r²SCAN and HSE06 on the channel in our DFT code, 2 runs (3 to 12 atoms): 22 to 28 s each on 16 vCPUs (AMD EPYC, Intel Xeon).", "melt, quench and vibrations of the glass with PET-MAD, 6 runs (120 atoms): 1,011 to 3,952 s each on 4 vCPUs (AMD EPYC, Intel Xeon).", "r²SCAN relaxation of the glass in our DFT code, 6 runs (120 atoms): 106 to 282 s each on 16 vCPUs (AMD EPYC, Intel Xeon).", "levels of the glass in our DFT code, once with HSE06 and twice with dielectric-dependent PBE0, 6 runs (120 atoms): 231 to 403 s each on 16 vCPUs (AMD EPYC, Intel Xeon).", "melt and quench of the film with PET-MAD, 16 runs (142 atoms): 1,057 to 2,315 s each on 4 vCPUs (AMD EPYC, Intel Xeon).", "relaxation of the sheet on the film with PET-MAD and D3, 16 runs (178 atoms): 296 to 749 s each on 4 vCPUs (AMD EPYC, Intel Xeon).", "r²SCAN+rVV10 relaxation of the stack in our DFT code, 16 runs (178 atoms): 71 to 181 s each on 16 vCPUs (AMD EPYC, Intel Xeon)."]}